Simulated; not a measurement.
{"fragment": "SiH3SiH2", "formula": "Si2H5", "covered_by": "Cl*, 6 in the cell, or 4.4 a nm²", "face": "Mo₃Si(110)", "about": "Part of a network of reactions for the thermal atomic layer deposition of Mo3Si on itself. The slab was cut from the crystal at rev-vdW-DF2's lattice (a = 4.891 Å), and is 6.7 Å thick, with its lowest 44% of atoms held and Si outermost. In rev-vdW-DF2 it had the lowest surface energy of 15 endings of 5 low-index faces that aren't polar, each in its smallest cell, at chemical potentials midway between those of the film's equilibria with its two neighbouring solids. In rev-vdW-DF2's tests of this slab with Cl, CO and an adatom, a finer k-mesh than the energies' moved an energy of adsorption by up to 0.008 eV (0.5%), a wider cell (where the site was the same) by 0.005 eV (0.3%), and more held layers by 0.05 eV (3.1%), where the percentages are of those energies' mean size.", "method": "Plane-wave PAW DFT in our DFT code. rev-vdW-DF2 made the structures and vibrations, from starts that learned potentials proposed, and r²SCAN+rVV10, optB88-vdW and RPBE are single points on those structures. optB88-vdW is close kin to rev-vdW-DF2, so their agreement shows little. RPBE has no dispersion, so it binds large fragments too weakly, to the slab and to each other. A star marks what is adsorbed. Energies are electronic, with no zero-point energy unless they say so. PET-MAD ran with D3 dispersion. The slab is Mo48Si24, with its lowest 32 atoms held, in a cell of 1.35 nm² by 22.5 Å, with a dipole correction. Its k-mesh is 2×2 shifted for structures and 3×3 shifted for energies, which are extrapolated from a Gaussian smearing of 0.2 eV. Each energy had a search for lower electronic states. rev-vdW-DF2's also tested for a magnet, and the other methods have spin only where it found one. In a bond or a structure the slab's atoms are marked (s) and the layer's (l), and z is from the slab's highest atom under the layer alone. Atoms count as bonded within 1.22 times the sum of their covalent radii plus 0.1 Å, and hollows of different stacking aren't told apart. Wavenumbers are with the slab held still, so by the reduced mass the stretch of a bond to one of its atoms is too low, by up to about half where that atom is much the lighter. The layer is held still too, so the stretch of a heavy atom's bond to one of its light atoms can be several times too low. The layer's copies are spectators, and whatever the equation names is added to them. Every structure has that same count, which stay whole on the slab but are arranged anew, and its energy is taken against the layer alone, as its own search arranged it, which needn't be the lowest way. What is added can squeeze the spectators into the rest of a small cell, which can cost more than on a wide face at this coverage. Only a metal atom that is added, bare or in a complex, may bond to spectators, and not if one of its ligands is their like. Any other bond to one counts as another species, and so as another step. Whether such a layer would form, or last at a process's temperature, isn't tested here.", "the_layer_alone_in_rev-vdW-DF2": {"copies_by_their_bonds": {"Cl to 1 Mo and 1 Si": 6}}, "known_errors": ["Against 9 binding energies of H, O and small molecules on Ru, Rh and Ir, derived from measurements, the mean absolute error was 0.33 eV (29% of the mean size) in rev-vdW-DF2, 0.49 (43%) in r²SCAN+rVV10, 0.33 (29%) in optB88-vdW and 0.29 (25%) in RPBE. In rev-vdW-DF2, all of them were too strong. RPBE's error is mostly that of NH₃ and two alkanes, which it binds too weakly or not at all. In rev-vdW-DF2, 7 differences between them of over 0.2 eV (0.61 on average) were 25% off, and 100% had the right sign. So rev-vdW-DF2 missed our pass mark (0.2 eV and 25%, with differences under 50% off and 85% right in sign). Trends between faces are barely tested. No measured case had a halogen, a precursor or a large ligand, or was on Mo or a compound.", "That check is of clean faces. Among spectators only two values were checked, water's binding among O on Ru and CO's barrier to burning among O on Rh (with 0.44 of a layer, against the measured 0.5), and the mean absolute error was 0.18 eV (20% of the mean size) in rev-vdW-DF2, 0.33 (37%) in r²SCAN+rVV10, 0.18 (21%) in optB88-vdW and 0.27 (30%) in RPBE. These are too few for a pass.", "A lower arrangement may exist. A fragment that is no step's reactant has seldom had such a start.", "Of 161 random states and tops on covered faces, a search twice as long from another seed found one lower by over 0.1 eV for 29 (18%), by 1.12 eV at most, and only a higher one for 25. It found one for 1 of the 2 that had none.", "In 14 random cases with no spin in the narrower cells, VASP's r²SCAN+rVV10 gave the saddles' heights over their two ends within 0.008 eV of this program's on average (1.0% of their mean size), and 0.04 eV at worst."], "search": "The learned potential PET-MAD relaxed 64 starts, and then 32 changes to the lowest. Some were set aside, as it bonded to a spectator (8 starts); it broke up (3 starts); a spectator rose out of contact with the slab (1 start). Another learned potential relaxed the lowest again. DFT relaxed 5 of the proposed structures.", "reaction": "2 SiH4(g) → SiH3SiH2* + 1.5 H2(g)", "its_energy_eV": {"covered": {"rev-vdW-DF2": -2.01, "r²SCAN+rVV10": -2.18, "optB88-vdW": -1.81, "RPBE": -1.09, "range": "1.09 eV, 61% of their mean size (0.37 eV without RPBE)", "signs": "agree"}, "clean": {"rev-vdW-DF2": -1.93, "r²SCAN+rVV10": -2.07, "optB88-vdW": -1.66, "RPBE": -1.08}}, "rise_from_the_clean_face_eV": {"rev-vdW-DF2": -0.07, "r²SCAN+rVV10": -0.11, "optB88-vdW": -0.15, "RPBE": -0.02, "range": "0.13 eV, of values near zero (0.08 eV without RPBE)", "signs": "too near zero to tell"}, "in_rev-vdW-DF2": {"bonded": "Si to 2 Mo and 1 Si; H to 1 Mo (×2); Si to 2 Mo and 2 Si", "bonded_on_the_clean_face": "Si to 2 Mo and 1 Si; H to 1 Mo (×2); Si to 2 Mo and 2 Si", "bonds_to_the_slab_Å": {"Si1–Si(s)": [2.31], "Si1–Mo(s)": [2.52, 2.58], "H2–Mo(s)": [1.81], "Si4–Mo(s)": [2.63, 2.63], "Si4–Si(s)": [2.75, 2.79], "H7–Mo(s)": [1.81]}, "own_bonds_Å": {"Si1–H2": 1.72, "Si1–H3": 1.49, "Si1–Si4": 2.7, "Si4–H5": 1.52, "Si4–H6": 1.5, "Si4–H7": 1.71}, "bader_charge_e": -0.32, "bader_charges_e": {"Si1": 0.98, "H2": -0.5, "H3": -0.58, "Si4": 1.55, "H5": -0.64, "H6": -0.62, "H7": -0.51}, "work_function_eV": {"the_layer_alone": 5.11, "with_it": 5.17}, "wavenumbers_cm-1": "136 165 179 251 280 343 451 471 507 540 613 625 706 923 1070 1107 1539 1572 1976 2077 2160", "to_the_nearest_spectators_Å": ["Si1–Cl(l) 3.66", "H7–Cl(l) 3.70", "H2–Cl(l) 3.80"], "structure_Å": "Si1 0.00 0.00 1.47; H2 -0.17 1.71 1.36; H3 -0.21 -0.02 2.95; Si4 2.40 -1.22 1.67; H5 2.40 0.04 2.52; H6 2.44 -2.33 2.68; H7 4.09 -1.29 1.36; Mo(s) 0.89 -1.32 -0.48; Mo(s) 0.03 1.73 -0.44; Si(s) -1.64 -0.59 -0.05; Mo(s) 3.98 -1.11 -0.44; Si(s) 2.42 -3.35 -0.07; Si(s) 2.45 0.93 -0.10; Cl(l) -3.40 1.29 1.89; Cl(l) 7.48 -2.73 1.67; Cl(l) -2.72 4.52 1.63"}, "doubts": ["Some of these results are doubtful; see the notes after them."], "notes_on_the_results": {"doubts": ["In rev-vdW-DF2 1 of 5 starts of SiH3SiH2* didn't stay as they were. The lowest of those became SiH3SiH* + H*, 0.59 eV above the given state, which may be short-lived."]}, "run_times": ["a search for a fragment's layers with the learned potential PET-MAD (92 atoms): 3,029 s on 16 vCPUs (AMD EPYC).", "anneals by molecular dynamics, and relaxations with a learned potential, and not DFT (78 atoms): 100 s on one shared H100.", "relaxations with a learned potential, and not DFT, 2 runs (78 to 85 atoms): 1 s each on one shared H100.", "rev-vdW-DF2 relaxation of a slab in our DFT code, 10 runs (78 to 85 atoms): 58 to 145 s each on 16 vCPUs (AMD EPYC, Intel Xeon).", "rev-vdW-DF2 single point on a slab in our DFT code, with a search for lower electronic states, 3 runs (78 to 85 atoms): 28 to 808 s each on 16 vCPUs (AMD EPYC, Intel Xeon).", "a search for a fragment's poses with the learned potential PET-MAD (79 atoms): 148 s on 16 vCPUs (AMD EPYC).", "a search for a fragment's poses among spectators with the learned potential PET-MAD (85 atoms): 259 s on 16 vCPUs (Intel Xeon).", "r²SCAN+rVV10 single point on a slab in our DFT code, with a search for lower electronic states, 2 runs (78 to 85 atoms): 134 to 539 s each on 16 vCPUs (AMD EPYC, Intel Xeon).", "optB88-vdW single point on a slab in our DFT code, with a search for lower electronic states, 2 runs (78 to 85 atoms): 49 to 61 s each on 16 vCPUs (AMD EPYC).", "RPBE single point on a slab in our DFT code, with a search for lower electronic states, 2 runs (78 to 85 atoms): 48 to 50 s each on 16 vCPUs (AMD EPYC).", "rev-vdW-DF2 force constants of an adsorbate by finite differences in our DFT code, 2 runs (85 atoms): 317 to 696 s each on 16 vCPUs (AMD EPYC, Intel Xeon)."]}